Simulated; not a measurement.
{"formula": "Cs3ICl2", "space_group": "P-3m1", "property": "refractive index and optical absorption", "method": {"name": "r²SCAN with spin–orbit coupling, by independent particles, with the shift that would give HSE06's gap without the coupling, and without excitons, local fields or phonons", "program": "dft", "known_error": "In our tests it missed 15 measured gaps of compounds of Tl, Pb or Bi by 0.4 eV on average, mostly too low, and eight refractive indices were 4% too high."}, "notes": ["Each transition is smeared by 0.1 eV, which limits how well an onset is placed.", "The onsets rest on HSE06's gap, which is too narrow in such halides, and leave out excitons, which lower a real edge and so take back part of that error. In our tests on five, that gap lay from 1.5 eV under the measured edge of absorption to 0.3 above it.", "The remaining notes are on the crystal's structure and ground state.", "The gap of a halide in r²SCAN+rVV10 is typically 25 to 35% too narrow, by our tests.", "With spin–orbit coupling a gap in r²SCAN+rVV10 is usually too narrow, so it needn't be nearer the real one than the gap without."], "structure": {"cell": {"a": 5.068, "c": 12.377}, "sites": [["Cs", "1a", 0, 0, 0], ["Cs", "2d", "1/3", "2/3", 0.3056], ["I", "1b", 0, 0, 0.5], ["Cl", "2d", "1/3", "2/3", 0.8474]], "relaxed_in": "r²SCAN+rVV10", "starting_structure": "a calculated one from the Open Quantum Materials Database"}, "values": {"refractive_index_at_long_wavelengths": 1.64, "electronic_permittivity": 2.68, "refractive_index_at_589_nm": 1.66, "refractive_index_at_589_nm_by_polarisation": {"across c": 1.66, "along c": 1.67}, "birefringence_at_long_wavelengths": 0.008, "birefringence_at_589_nm": 0.009, "abbe_number": 34, "onset_of_direct_absorption_at_1_per_μm_eV": 4.96, "onset_above_band_gap_eV": 0.27, "onset_of_direct_absorption_at_10_per_μm_eV": 5.82, "direct_absorption_at_589_nm_per_μm": 0, "efficiency_of_an_ideal_solar_cell_0.5_μm_thick_by_direct_absorption_percent": 0.0}, "ground_state": {"method": "r²SCAN+rVV10", "program": "dft", "energy_above_hull_meV_per_atom": 48, "magnetic_order": "none"}, "notes_on_the_results": {"notes": ["Every transition is moved up by 0.47 eV, which without the coupling would make the least direct gap 4.99 eV, as in HSE06. The coupling narrows r²SCAN's least direct gap by 0.30 eV, to 4.22 eV, which the shift makes 4.69 eV. It narrows r²SCAN's band gap by 0.30 eV, and the same change turns the 4.99 eV in HSE06 into 4.69 eV.", "Some polarisation reaches 1 per μm at 4.89 eV, and at 5.01 eV all of them do, a spread of 0.13 eV. By axis, it is first reached at 4.89 eV across c and 5.01 eV along c.", "Up to 12 eV, the mean ε₂, smoothed by 0.1 eV, has a peak of 3.4 at 8.3 eV.", "Without the coupling, by the same functional and shift, absorption would reach 1 per μm at 5.12 eV, which is 0.13 eV above its band gap of 4.99 eV; the spread between polarisations would be 0.35 eV; the index at 589 nm would be 1.66; the Abbe number would be 35.1; a film's efficiency would be 0.0%."]}, "run_times": {"this_property": ["r²SCAN single point, 2 runs (6 atoms): 7 s (50 k-points) and 9 s (144 k-points) on 4 vCPUs (Intel Xeon).", "r²SCAN single point with band energies, 2 runs (6 atoms, 50 k-points): 6 s (bands at 3 k-points) and 13 s (bands at 51 k-points) on 4 vCPUs (Intel Xeon).", "HSE06 single point with band energies (6 atoms, 36 k-points, bands at 3 k-points): 11 s on 16 vCPUs (Intel Xeon).", "r²SCAN+SOC single point with band energies (6 atoms, 50 k-points, with a search for the band edges over many further k-points): 7 s on 16 vCPUs (Intel Xeon).", "r²SCAN+SOC single point with independent-particle optics (6 atoms, 72 k-points, 4,608-point k-mesh for the optics, 150 bands): 6.3 min on 16 vCPUs (Intel Xeon).", "r²SCAN single point with independent-particle optics (6 atoms, 72 k-points, 4,608-point k-mesh for the optics, 75 bands): 39 s on 16 vCPUs (Intel Xeon).", "r²SCAN single point with independent-particle optics (6 atoms, 72 k-points, 75 bands, k·p interpolation between the k-points): 28 s on 4 vCPUs (Intel Xeon).", "Together these used 2.0 vCPU-hours."]}}